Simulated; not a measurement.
{"formula": "BaSi7N10", "space_group": "Pc", "property": "doping limits", "method": {"name": "r²SCAN supercells of the charged native defects, at one k-point, corrected for their size, and set against HSE06's band edges", "program": "VASP 6.6.1, with our DFT code for the band edges and the permittivity, and pydefect 0.10.1 for the correction", "known_error": "Where two crystals' limits differed by 0.75 eV or more, the one with the lower value had reached the higher measured carrier density in 26 of 26 p-type pairs, mostly against three oxides, and 36 of 47 n-type ones, and in wide gaps the limits can be too hopeful by 0.7 eV or more."}, "notes": ["The limits are from vacancies of Ba, Si and N; interstitial Ba, Si and N; the antisites N on Ba, N on Si, Ba on N and Si on N. Of the sites of Si and N, only three each were calculated. Net charges are in brackets, with any spin. With its electrons paired, each is taken at its usual charges, or, if it has none, at growing charges of both signs, up to one that is too great for it, and beyond 4 only as far as its ions' full charges lead. Unpaired electrons are tried where one of those states has a level for them. A listed state needn't be the defect's stable one anywhere in the gap, and at a high charge may include carriers that the host traps beside it. The supercell has 72 atoms, and its images lie 9.6 Å apart. There, at one mean-value k-point, away from Γ, VASP relaxed 174 defect structures with PBEsol, and then, with r²SCAN, each defect's best at each charge that it held. A relaxation stops, often at its first step in the second functional, once it is predicted to gain under 4 meV more in the first or 8 meV in the second, and that gain is counted. One that runs out of steps may have up to 50 meV left. The size correction (after Kumagai and Oba) uses a static permittivity of 10.6 to 13.8 by axis.", "A limit is the Fermi level at which the first of these native defects costs nothing, and says nothing of whether a dopant dissolves or is shallow.", "The remaining notes are on the crystal's structure and ground state.", "The gap in r²SCAN is typically 20 to 30% too narrow, by our tests."], "caution": "Some of these results are doubtful; see the notes after them.", "values": {"host_band_gap_eV": 5.27, "p_type_limit_above_valence_band_eV": 0.22, "n_type_limit_below_conduction_band_eV": 0.6, "growth_for_these_limits": "the best for each doping", "are_only_lower_bounds": true}, "structure": {"cell": {"a": 6.873, "b": 6.718, "c": 9.626, "beta": 106.22}, "sites": [["Ba", "2a", 0.0003, 0.0947, 0.0009], ["Si", "2a", 0.1103, 0.3759, 0.3648], ["Si", "2a", 0.2932, 0.3655, 0.6798], ["Si", "2a", 0.4202, 0.0269, 0.3442], ["Si", "2a", 0.476, 0.3713, 0.9851], ["Si", "2a", 0.603, 0.0276, 0.6563], ["Si", "2a", 0.6635, 0.3814, 0.2888], ["Si", "2a", 0.8508, 0.3939, 0.5996], ["N", "2a", 0.0718, 0.3885, 0.5407], ["N", "2a", 0.2154, 0.159, 0.3417], ["N", "2a", 0.2559, 0.4156, 0.8487], ["N", "2a", 0.3913, 0.1324, 0.6963], ["N", "2a", 0.4616, 0.4629, 0.1487], ["N", "2a", 0.5137, 0.1171, 0.0003], ["N", "2a", 0.6379, 0.1307, 0.307], ["N", "2a", 0.6744, 0.4996, 0.9486], ["N", "2a", 0.8009, 0.1678, 0.6546], ["N", "2a", 0.881, 0.4223, 0.2352]], "relaxed_in": "r²SCAN", "starting_structure": "a calculated one from the Materials Project"}, "ground_state": {"method": "r²SCAN", "program": "our DFT code", "energy_above_hull_meV_per_atom": 0, "magnetic_order": "none"}, "notes_on_the_results": {"notes": ["Aligned by the mean electrostatic potential, HSE06's valence-band top lies 0.64 eV below r²SCAN's, and its conduction-band bottom 0.17 eV above r²SCAN's, whose gap is 4.46 eV with the supercell's settings. The chemical potentials are bounded by the crystal's competing phases, calculated in our DFT code with r²SCAN at 0 K, and by N₂ at 1000 K and 1 bar, with free energies from CODATA and the NIST-JANAF tables. Any lower form of its own formula is ignored.", "p-type limit: 0.22 eV, counted from the valence-band top into the gap. With the Fermi level there, Ba on N (5+) costs nothing. This is in the growth that favours p-type doping most, with chemical potentials, counted from the elements at 0 K, of −2.54 eV for Ba, −1.62 eV for Si and −1.03 eV for N, in equilibrium with N₂ gas at 1000 K and 1 bar and solid Si₃N₄ from the Materials Project.", "In that growth, with the Fermi level at the valence-band top, the formation energies, in the order in which the donors would pin it, are −1.10 eV for Ba on N (5+), −0.74 eV for interstitial Si (4+), −0.47 eV for the N vacancy (3+), 0.04 eV for the N vacancy (2+, spin 1/2), 0.49 eV for Ba on N (4+, spin 1/2), 0.39 eV for interstitial Si (3+, spin 1/2), 0.83 eV for Si on N (5+), 1.03 eV for Si on N (4+, spin 1/2), 0.56 eV for the N vacancy (+), 1.74 eV for Si on N (3+), 1.29 eV for interstitial Ba (2+), 2.21 eV for interstitial N (3+), 2.53 eV for Ba on N (3+), 2.07 eV for interstitial N (2+, spin 1/2), 3.17 eV for Si on N (2+, spin 1/2), 4.27 eV for Ba on N (2+, spin 1/2), 2.90 eV for interstitial N (+), 6.25 eV for N on Si (2+, spin 1/2), 4.55 eV for Si on N (+), 4.92 eV for interstitial Ba (+, spin 1/2), 6.58 eV for Ba on N (+), 6.96 eV for N on Si (+) and 7.33 eV for N on Ba (+). Where a defect costs more at a greater charge, by these energies it never takes that charge with the Fermi level in the gap. Ba on N (5+) has 8 N at 2.66 to 3.21 Å and 4 Si at 2.94 to 3.19 Å, where N had 3 Si at 1.71 to 1.78 Å and 7 N at 2.47 to 2.89 Å, and lies 0.6 Å off the site, and 2 Si atoms have moved 1.1 to 1.3 Å away from the defect's site.", "n-type limit: 0.60 eV, counted from the conduction-band bottom into the gap. With the Fermi level there, the Ba vacancy (2−) costs nothing. This is in the growth that favours n-type doping most, with chemical potentials, counted from the elements at 0 K, of −1.28 eV for Ba, −0.47 eV for Si and −1.96 eV for N, in equilibrium with solid Ba₂Si₅N₈ from the Materials Project and solid BaSi₆N₈ from the Materials Project.", "In that growth, with the Fermi level at the conduction-band bottom, the formation energies, in the order in which the acceptors would pin it, are −1.21 eV for the Ba vacancy (2−), −2.03 eV for the Si vacancy (4−), −0.31 eV for interstitial N (3−), −0.39 eV for N on Ba (5−), −0.09 eV for the Si vacancy (3−, spin 1/2), 0.03 eV for the N vacancy (3−), 0.22 eV for N on Si (5−), 0.37 eV for the N vacancy (2−, spin 1/2), 1.61 eV for N on Si (7−), 1.20 eV for N on Si (4−, spin 1/2), 1.66 eV for N on Ba (4−, spin 1/2), 1.95 eV for Si on N (3−), 2.27 eV for N on Ba (3−), 1.52 eV for interstitial N (2−, spin 1/2), 3.19 eV for N on Si (3−, spin 1), 2.28 eV for Si on N (2−, spin 1/2), 1.18 eV for the N vacancy (−), 7.07 eV for Ba on N (4−, spin 1/2), 3.92 eV for N on Ba (2−, spin 1/2), 2.29 eV for Si on N (−), 4.68 eV for N on Si (2−, spin 1/2), 7.53 eV for Ba on N (3−), 3.04 eV for interstitial N (−), 3.47 eV for the Ba vacancy (−, spin 1/2), 7.49 eV for Ba on N (2−, spin 1/2), 6.54 eV for N on Ba (−), 6.66 eV for N on Si (−) and 7.95 eV for Ba on N (−). Where a defect costs more at a greater charge, by these energies it never takes that charge with the Fermi level in the gap. Around the Ba vacancy (2−), its 12 nearest N (at first 2.88 to 3.51 Å away) move about 0.1 Å outwards.", "HSE06 often falls short in a gap this wide. DD-RSH-CAM, a hybrid whose exact exchange follows the crystal's screening in r²SCAN, puts the band edges 6.3 eV apart, by our DFT code and without spin–orbit coupling. With its edges in place of HSE06's, the same defects would give a p-type limit of 0.83 eV and an n-type limit of 1.03 eV. In our tests on four oxides and nitrides, published n-type limits lay within about 0.2 eV of DD-RSH-CAM's, and three p-type ones between the two hybrids'.", "N on Ba (3+), N on Ba (2+), N on Si (3+), Si on N (7+) and Si on N (6+) are left out, since each doesn't hold that charge here, and takes electrons from the valence band or from distant atoms. N on Si (6−) is left out, since it doesn't hold that charge here, and gives electrons to the conduction band or to distant atoms. Whether a defect holds a charge was tested only in PBEsol or r²SCAN, so a state that is left out might be held with the Fermi level between r²SCAN's band edge and HSE06's. The p-type limit lies beyond r²SCAN's own band edge, so such a state could pin the Fermi level sooner. A hole or an electron in a wide orbital that is made of a band's own states is taken to move with that band's edge from r²SCAN to HSE06. The formation energies above include that change, which is 0.64 eV for the Ba vacancy (−, spin 1/2).", "A self-trapped hole in the perfect crystal, which isn't counted here, costs nothing with the Fermi level 0.48 eV above the valence-band top, so by this method it pins the Fermi level there first."]}, "run_times": {"this_property": ["Our DFT code, r²SCAN single point (36 atoms, 24 k-points): 26 s on 4 vCPUs (AMD EPYC).", "Our DFT code, HSE06 single point with band energies (36 atoms, 12 k-points, bands at 1 k-point): 98 s on 16 vCPUs (AMD EPYC).", "Our DFT code, r²SCAN single point with band energies (36 atoms, 48 k-points, bands at 4 k-points): 15 s on 16 vCPUs (AMD EPYC).", "Our DFT code, r²SCAN DFPT Γ-point phonons, permittivity and Born charges with their ground state (36 atoms, 24 k-points, further k-points of its own for the field's response): 1.8 min on 16 vCPUs (AMD EPYC).", "pydefect, finite-size charge corrections, 226 runs: 2 to 4 s each on 4 vCPUs, summing to 10 min.", "Our DFT code, r²SCAN DFPT permittivity and Born charges with their ground state (36 atoms, 24 k-points, further k-points of its own for the field's response): 26 s on 16 vCPUs (AMD EPYC).", "Our DFT code, RPA@r²SCAN dielectric matrix at one q-point with its ground state (36 atoms, 2 k-points, 1,780 empty bands, 150 eV screening cutoff): 82 s on 16 vCPUs (AMD EPYC).", "Our DFT code, DD-RSH-CAM single point (36 atoms, 12 k-points): 1.9 min on 16 vCPUs (AMD EPYC).", "Our DFT code, DD-RSH-CAM's screened stand-in single point with band energies (36 atoms, 12 k-points, bands at 1 k-point): 2.1 min on 16 vCPUs (AMD EPYC).", "Its runs, timed or not, include those on the perfect crystal, and any on an element, but not those behind its hull of competing phases."]}}